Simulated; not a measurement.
{"formula": "MgCuSn", "space_group": "F-43m", "property": "surface energy and work function", "of": {"face": "(1 0 0)", "termination": "half a plane of Cu, with MgSn at 1.55 Å beneath it as cut"}, "method": {"name": "r²SCAN on a slab", "program": "dft", "known_error": "In our r²SCAN tests, work functions were 0.2 eV too low on average and up to 0.7 (37 faces of 16 crystals), and five elements' mean surface energies within 21% of measurement; compounds' are untested."}, "notes": ["The surface stress is rough: in our test on one face of a metal, it went from 0.8 to 1.9 N/m with the mesh and the thickness.", "The cut leaves half of one plane on each side, and a face that ends in a whole plane can have very different values.", "The cut breaks 10.5 Cu–Sn (2.68 Å), 10.5 Mg–Cu (2.68 Å) and 10.5 Mg–Sn (3.09 Å) bonds per nm², for the two new faces together.", "The slab is bare and stoichiometric. A learned potential (PET-OMat) chose its cut and starting positions, from which r²SCAN relaxed it. A reconstruction may have been missed, and no other thickness was tried.", "The values leave out spin–orbit coupling."], "caution": "The crystal's structure or ground state is in some doubt; see the notes after the results.", "structure": {"cell": {"a": 6.178}, "sites": [["Mg", "4a", 0, 0, 0], ["Cu", "4c", 0.25, 0.25, 0.25], ["Sn", "4b", 0.5, 0.5, 0.5]], "relaxed_in": "r²SCAN", "starting_structure": "a calculated one from the Materials Project", "slab": {"atoms": 30, "thickness_A": 15.4, "surface_cell": {"a": 6.18, "b": 6.18, "gamma": 90.0}}}, "values": {"surface_energy_J_per_m2": 1.12, "work_function_eV": 4.06, "tensile_surface_stress_averaged_over_directions_N_per_m": 0.1, "outer_atoms_move_out_from_slab_middle_A": {"Cu": -0.3}}, "ground_state": {"method": "r²SCAN", "program": "dft", "energy_above_hull_meV_per_atom": 0, "magnetic_order": "none"}, "notes_on_the_results": {"notes": ["Another cut of this face gives 1.15 J/m², as the mean of its two sides.", "The remaining notes are on the crystal's structure and ground state.", "Learned potentials relaxed some other structures of this formula and put them higher, and DFT didn't calculate them, so one may still be lower."]}, "run_times": {"this_property": ["The learned potential PET-OMat, first guess at the structure, which DFT may not use (3 atoms): 10 s on 4 vCPUs (AMD EPYC).", "The learned potential PET-OMat, screening and relaxations of candidate slabs, 3 runs (at most 112 atoms): from 24 s (1 face) to 84 s (7 faces) on 16 vCPUs, summing to 2.2 min.", "r²SCAN relaxation in a fixed cell, 4 runs (cell with vacuum, 4 steps): from 11 s (12 atoms, 81 k-points) to 97 s (21 atoms, 54 k-points) on 16 vCPUs (AMD EPYC), summing to 3.0 min.", "r²SCAN single point, 5 runs: from 31 s (12 atoms, 169 k-points, cell with vacuum) to 72 s (3 atoms, 3,510 k-points) on 4 vCPUs (AMD EPYC), summing to 3.8 min.", "r²SCAN single point, 3 runs (cell with vacuum): from 18 s (15 atoms, 169 k-points) to 44 s (30 atoms, 81 k-points) on 16 vCPUs (AMD EPYC), summing to 1.7 min.", "Together these used 2.1 vCPU-hours.", "These runs were for 4 cuts of its faces together."]}}